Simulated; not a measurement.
{"formula": "Cs2ZrSe3", "space_group": "Cmcm", "property": "dielectric response", "method": {"name": "r²SCAN perturbation theory for the field, and r²SCAN+rVV10 finite displacements for the vibrations, at 0 K", "program": "dft", "known_error": "In our tests against measurements, in r²SCAN, electronic permittivities under 5, in transition metals' compounds, were typically 10% off (4 crystals), and static ones under 20 were 4% off (85, mostly measured at room temperature)."}, "notes": ["The indices and the reflectance, at normal incidence, hold well below the gap and above the vibrations, and the polarisability is by Clausius and Mossotti's relation. A single permittivity is a mean over directions, and the single index and the reflectance follow from the mean electronic permittivity. The principal indices are listed lowest first, and the birefringence is their spread.", "Tensors have x along a and y in the plane of a and b, and a Born tensor is that of the atom at its site's listed position, with a row for each direction of the field. An element's sites are numbered in the structure's order.", "The listed frequencies are harmonic, at Γ and transverse, with each degenerate set given once. Stability away from Γ wasn't calculated.", "The remaining notes are on the crystal's structure and ground state.", "The gap in r²SCAN+rVV10 is typically 20 to 30% too narrow, by our tests."], "structure": {"cell": {"a": 13.004, "b": 9.535, "c": 7.125}, "sites": [["Cs", "8g", 0.1539, 0.1642, 0.25], ["Zr", "4c", 0, 0.5821, 0.25], ["Se", "4c", 0, 0.8426, 0.25], ["Se", "8e", 0.3612, 0, 0]], "relaxed_in": "r²SCAN+rVV10", "starting_structure": "a calculated one from the Materials Project"}, "values": {"static_permittivity": 9.69, "electronic_permittivity": 4.61, "ionic_permittivity": 5.08, "refractive_index": 2.15, "principal_refractive_indices": [1.96, 2.064, 2.393], "birefringence": 0.433, "reflectance_below_the_gap": 0.133, "electronic_polarisability_Å3_per_formula_unit": 28.8, "static_permittivity_tensor": [[7.29, 0, 0], [0, 6.84, 0], [0, 0, 14.9]], "electronic_permittivity_tensor": [[3.84, 0, 0], [0, 4.26, 0], [0, 0, 5.73]], "born_charges_e": [{"site": "Cs", "mean": 1.33, "tensor": [[1.37, -0.36, 0], [-0.17, 1.45, 0], [0, 0, 1.19]]}, {"site": "Zr", "mean": 3.45, "tensor": [[1.99, 0, 0], [0, 2.55, 0], [0, 0, 5.81]]}, {"site": "Se1", "mean": -1.88, "tensor": [[-1.06, 0, 0], [0, -3.34, 0], [0, 0, -1.25]]}, {"site": "Se2", "mean": -2.12, "tensor": [[-1.83, 0, 0], [0, -1.05, -0.47], [0, -1.12, -3.47]]}], "infrared_active_frequencies_cm-1": [36, 56, 61, 62, 64, 84, 85, 95, 123, 169, 216, 262, 288], "permittivity_that_each_adds": [0.99, 0.3, 0.1, 0.55, 0.2, 0.17, 0.56, 0.0, 0.0, 1.88, 0.0, 0.12, 0.2], "other_optical_frequencies_cm-1": [32, 39, 43, 48, 51, 56, 58, 60, 70, 71, 91, 103, 112, 132, 152, 152, 202, 214, 240, 296], "highest_polar_longitudinal_frequency_cm-1": 308}, "ground_state": {"method": "r²SCAN+rVV10", "program": "dft", "energy_above_hull_meV_per_atom": 0, "magnetic_order": "none"}, "notes_on_the_results": {"notes": ["Of the 5.08 that the ions add to the mean permittivity, 1.88 comes from the vibration at 169 cm⁻¹ (kinetic energy 61% Zr and 38% Se), 0.99 from that at 36 cm⁻¹ (75% Se and 23% Cs) and 0.56 from that at 85 cm⁻¹ (63% Cs, 27% Se and 10% Zr). The polar vibrations' mean frequency, weighted by what each adds and taken over inverse squares, is 64 cm⁻¹.", "The lowest optical vibration's kinetic energy is 75% Cs and 25% Se, and the highest one's 56% Zr and 43% Se.", "The structure's symmetry forbids piezoelectricity."]}, "run_times": {"this_property": ["r²SCAN+rVV10 finite-difference Γ-point phonons with their ground state (12 atoms, 36 k-points): 34 s on 16 vCPUs (AMD EPYC).", "r²SCAN DFPT permittivity and Born charges with their ground state (12 atoms, 36 k-points, 6×6×6 k-mesh for the density and further k-points of its own for the field's response): 98 s on 16 vCPUs (AMD EPYC).", "Together these used 35 vCPU-minutes."]}}